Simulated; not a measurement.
{"formula": "Mn5Nb(PO4)6", "space_group": "P1", "property": "Bader charges", "method": {"name": "r²SCAN+U (U = 1.7 eV on Mn), with Bader's analysis of the density", "program": "our DFT code", "known_error": "In our tests on over 100 crystals, our DFT code's and VASP's mean charges of an element differed by 0.01 e in the median, and by about 0.3 e at most, in perchlorates, where our DFT code's match a calculation with all the electrons."}, "notes": ["Sites are numbered by element in the order of the structure's list, and are given only where an element's atoms differ by 0.05 e or more.", "A Bader charge is not an oxidation state: in a salt it's usually smaller, and in an alloy it also counts how the atoms share the space.", "Our own script averages the atoms' charges, and gives any maximum of the density on a bond between two like atoms of a non-metal or metalloid to those atoms.", "The remaining notes are on the crystal's structure and ground state.", "In our tests on oxides of divalent Mn or Ni, the gap in r²SCAN with a U was mostly too narrow, by up to 1.8 eV.", "r²SCAN+U can choose the wrong magnetic order, or give one to a crystal that really has none.", "With a U, an order of the d orbitals can distort a crystal far more than it really does."], "caution": "The crystal's structure or ground state is in some doubt; see the notes after the results.", "values": {"mean_charges_e": {"Mn": 1.84, "Nb": 2.99, "P": 3.9, "O": -1.48}, "charges_of_unlike_sites_e": {"Mn1": 1.98, "Mn2": 1.64, "Mn3": 1.98, "Mn4": 1.63, "Mn5": 1.99, "O1": -1.47, "O2": -1.47, "O3": -1.47, "O4": -1.53, "O5": -1.54, "O6": -1.48, "O7": -1.49, "O8": -1.41, "O9": -1.49, "O10": -1.48, "O11": -1.54, "O12": -1.42, "O13": -1.48, "O14": -1.49, "O15": -1.47, "O16": -1.37, "O17": -1.48, "O18": -1.54, "O19": -1.45, "O20": -1.48, "O21": -1.53, "O22": -1.54, "O23": -1.48, "O24": -1.47}, "mean_basin_volumes_Å3": {"Mn": 9.5, "Nb": 8.9, "P": 2.8, "O": 15.5}}, "structure": {"cell": {"a": 8.453, "b": 8.545, "c": 8.58, "alpha": 117.52, "beta": 91.6, "gamma": 119.46}, "sites": [["Mn", "1a", 0, 0, 0], ["Mn", "1a", 0.1382, 0.7036, 0.8491], ["Mn", "1a", 0.2779, 0.4133, 0.7066], ["Mn", "1a", 0.618, 0.6723, 0.3229], ["Mn", "1a", 0.7918, 0.423, 0.2099], ["Nb", "1a", 0.4974, 0.999, 0.4964], ["P", "1a", 0.0795, 0.9101, 0.3043], ["P", "1a", 0.184, 0.4985, 0.3977], ["P", "1a", 0.3864, 0.2041, 0.8959], ["P", "1a", 0.6046, 0.9294, 0.1043], ["P", "1a", 0.6764, 0.5081, 0.6062], ["P", "1a", 0.8978, 0.214, 0.8158], ["O", "1a", 0.0309, 0.5351, 0.3647], ["O", "1a", 0.0643, 0.3872, 0.7954], ["O", "1a", 0.081, 0.8908, 0.116], ["O", "1a", 0.1102, 0.1118, 0.4584], ["O", "1a", 0.1618, 0.3022, 0.2422], ["O", "1a", 0.198, 0.523, 0.5889], ["O", "1a", 0.2213, 0.0207, 0.9039], ["O", "1a", 0.2478, 0.8929, 0.3534], ["O", "1a", 0.3313, 0.3316, 0.8621], ["O", "1a", 0.3851, 0.6942, 0.4291], ["O", "1a", 0.4099, 0.7685, 0.9511], ["O", "1a", 0.4475, 0.0919, 0.7328], ["O", "1a", 0.5215, 0.5269, 0.6784], ["O", "1a", 0.5508, 0.3667, 0.0837], ["O", "1a", 0.5769, 0.8868, 0.2676], ["O", "1a", 0.6142, 0.271, 0.5305], ["O", "1a", 0.6613, 0.1566, 0.1849], ["O", "1a", 0.6848, 0.5404, 0.4461], ["O", "1a", 0.7346, 0.052, 0.6209], ["O", "1a", 0.7605, 0.8973, 0.0497], ["O", "1a", 0.8353, 0.3287, 0.9621], ["O", "1a", 0.8709, 0.653, 0.7565], ["O", "1a", 0.8873, 0.7158, 0.2746], ["O", "1a", 0.9447, 0.0765, 0.8436]], "relaxed_in": "r²SCAN+U (U = 1.7 eV on Mn)", "starting_structure": "a calculated one from the Materials Project"}, "ground_state": {"method": "r²SCAN+U", "program": "our DFT code", "energy_above_hull_meV_per_atom": 39, "magnetic_order": "ferrimagnetic", "kind_of_order_is_decided_in_this_method": false}, "notes_on_the_results": {"notes": ["The remaining notes are on the crystal's structure and ground state.", "The crystal's relaxation began in space group R3 with 36 atoms in the primitive cell, and didn't keep that symmetry.", "The magnetic order is undecided, since the lowest states are too close to rank with confidence."]}, "run_times": {"this_property": ["Our DFT code, r²SCAN+U single point with Bader charges (36 atoms, 120 k-points, spin-polarised): 3.5 min on 16 vCPUs (AMD EPYC)."]}}